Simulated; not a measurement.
{"formula": "CrSnF4", "space_group": "C2/c", "property": "band gap", "method": {"name": "HSE06, without phonons or spin–orbit coupling, but for the values that name the coupling", "program": "dft", "known_error": "In our tests on 44 magnetic insulators of 3d metals, HSE06 missed the measured gap, mostly an edge of absorption, by 0.7 eV on average, and was usually too wide."}, "notes": ["The least direct gap is taken within one spin.", "HSE06's band edges were sought on its k-mesh, at points where the ground state's bands lie at or near their edges, and where its own levels pointed to a narrower gap. So a place that symmetry doesn't fix is usually taken from those bands, and is only rough.", "Excitations within a partly filled d shell can absorb light far below this gap.", "That is with the moments along c, and is only an estimate, since a magnet's band edges may be other states in the two methods.", "Coordinates of k are in the reciprocal axes of the conventional cell.", "The remaining notes are on the crystal's structure and ground state.", "r²SCAN+U can choose the wrong magnetic order, or give one to a crystal that really has none."], "structure": {"cell": {"a": 7.226, "b": 11.139, "c": 5.524, "beta": 127.89}, "sites": [["Cr", "4e", 0, 0.1029, 0.25], ["Sn", "4e", 0, 0.6322, 0.25], ["F", "8f", 0.157, 0.225, 0.1655], ["F", "8f", 0.2161, 0.0164, 0.7675]], "relaxed_in": "r²SCAN+U (U = 1 eV on Cr)", "starting_structure": "a calculated one from the Alexandria database"}, "values": {"band_gap_eV": 2.98, "gap_type": "indirect", "valence_top_at": "zone-boundary point k = (0, 1, 0)", "conduction_bottom_at": "near k = (0.47, 0, −0.53)", "least_direct_gap_eV": 3.25, "least_direct_gap_at": "near k = (0.47, 0, −0.53)", "band_gap_with_spin_orbit_eV": 2.96, "sizes_of_the_largest_moments_within_atomic_spheres_μB": {"Cr": 3.15}}, "ground_state": {"method": "r²SCAN+U", "program": "dft", "energy_above_hull_meV_per_atom": 159, "band_gap_eV": 1.65, "band_gap_with_spin_orbit_eV": 1.63, "magnetic_order": "ferromagnetic"}, "notes_on_the_results": {"notes": ["Both edges belong to the majority spin.", "The gap with spin–orbit coupling is HSE06's, less the 0.02 eV that the coupling takes from the gap in r²SCAN+U on this structure.", "The remaining notes are on the crystal's structure and ground state.", "Another structure of this formula, one from Alexandria in space group C2/c too but with its atoms arranged differently, lies 76 meV per atom below the crystal."]}, "run_times": {"this_property": ["HSE06 single point with band energies (12 atoms, 40 k-points, bands at 7 k-points, spin-polarised): 29 s on 16 vCPUs (AMD EPYC)."]}}